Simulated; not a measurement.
{"formula": "BaSr4Al9", "space_group": "R-3m", "property": "relaxed structure and formation energy", "method": {"name": "r²SCAN", "program": "dft", "known_error": "On alloys and other crystals with few anions or none in our tests, it missed measured formation enthalpies by 0.05 eV per atom and volumes by 1.5% on average. Its competing phases and elements may have used one too. Put on one zero, their energies agreed within 0.13 meV per atom in nine of ten, but about one magnetic run in fifty ended in another state."}, "notes": ["A learned potential took the relaxation's first steps, and DFT finished it. No distortion of lower symmetry was looked for, except any that an order of spins or orbitals brings, so the crystal may be unstable against one.", "The hull is built from a list of measured and predicted phases of these elements, in the same method. Most of those were relaxed by a learned potential and then loosely by DFT, which in a few left the potential's cell as it was.", "The states at the Fermi level are averaged over about 0.1 eV.", "A label such as Sr1 counts that element's sites, in the structure's order.", "The formation energy is relative to bcc Ba, fcc Sr (ferromagnetic in r²SCAN, unlike the real metal; the moments lower it by about 8 meV per atom) and fcc Al.", "Our list of phases has no other structure of this formula, so none was compared."], "structure": {"cell": {"a": 5.895, "c": 35.868}, "sites": [["Ba", "3a", 0, 0, 0], ["Sr", "6c", 0, 0, 0.1829], ["Sr", "6c", 0, 0, 0.2822], ["Al", "3b", 0, 0, 0.5], ["Al", "6c", 0, 0, 0.3778], ["Al", "18h", 0.1625, 0.8375, 0.1016]], "relaxed_in": "r²SCAN", "before_relaxation": {"source": "a calculated one, made by putting other elements into a structure from the Materials Project or the Crystallography Open Database and relaxing it with the learned potential PET-OMat", "space_group": "R-3m", "cell": {"a": 5.924, "c": 35.702}, "sites": [["Ba", "3a", 0, 0, 0], ["Sr", "6c", 0, 0, 0.1832], ["Sr", "6c", 0, 0, 0.2817], ["Al", "3b", 0, 0, 0.5], ["Al", "6c", 0, 0, 0.3773], ["Al", "18h", 0.1615, 0.8385, 0.1012]]}}, "values": {"formation_energy_eV_per_atom": -0.305, "energy_above_hull_meV_per_atom": 0, "cohesive_energy_eV_per_atom": 3.27, "band_gap_eV": 0.0, "states_at_fermi_level_per_eV_per_atom": 0.42, "unenhanced_sommerfeld_coefficient_mJ_per_K2_per_mol_of_atoms": 0.98, "density_g_per_cm3": 3.37, "volume_Å3_per_atom": 25.7, "magnetic_order": "none", "dimensions_of_bonding": 3, "is_polar": false, "nearest_neighbours_Å": {"Al–Al": 2.69, "Sr–Al": 3.35, "Ba–Al": 3.76}, "neighbours": {"Ba": "12 Al (6 at 3.76 and 6 at 4.00 Å) and 6 Sr at 3.87 Å", "Sr1": "12 Al (3 at 3.35, 6 at 3.43 and 3 at 3.45 Å) and 4 Sr (1 at 3.56 and 3 at 3.60 Å)", "Sr2": "10 Al (3 at 3.41, 1 at 3.43 and 6 at 3.46 Å), 1 Sr at 3.56 Å and 3 Ba at 3.87 Å", "Al1": "6 Al at 2.91 Å and 6 Sr at 3.45 Å [icosahedron]", "Al2": "3 Al at 2.69 Å, 4 Sr (3 at 3.41 and 1 at 3.43 Å) and 3 Ba at 3.76 Å", "Al3": "6 Al at 2.69 to 3.02 Å, 5 Sr (1 at 3.35, 2 at 3.43 and 2 at 3.46 Å) and 1 Ba at 4.00 Å [icosahedron]"}, "lowest_mixture_of_other_formulas": [{"formula": "SrAl2", "space_group": "Imma", "share_of_atoms": 0.696, "formation_energy_eV_per_atom": -0.3, "structure_is_from": "the Materials Project"}, {"formula": "Ba7Al10", "space_group": "R-3m", "share_of_atoms": 0.173, "formation_energy_eV_per_atom": -0.299, "structure_is_from": "the Materials Project"}, {"formula": "Sr7Al10", "space_group": "R-3m", "share_of_atoms": 0.13, "formation_energy_eV_per_atom": -0.29, "structure_is_by_analogy": true}], "energy_above_that_mixture_meV_per_atom": -6}, "notes_on_the_results": {"notes": ["The relaxed crystal is itself among the listed phases, one from OQMD.", "No moments survive from a start with parallel spins."]}, "run_times": {"relaxation_and_ground_state": ["The learned potential PET-MAD, first guess at the structure, which DFT may not use (14 atoms): 10 s on 4 vCPUs (Intel Xeon).", "r²SCAN single point, 3 runs (14 atoms): from 13 s (100 k-points, light settings) to 22 s (32 k-points, spin-polarised) on 4 vCPUs (AMD EPYC), summing to 54 s.", "r²SCAN single point (14 atoms, 338 k-points): 11 s on 16 vCPUs (AMD EPYC).", "r²SCAN relaxation (14 atoms, 128 k-points, 4 steps): 10 s on 16 vCPUs (AMD EPYC).", "r²SCAN single point with band energies (14 atoms, 196 k-points, bands at 94 k-points): 13 s on 16 vCPUs (AMD EPYC).", "Together these used 13 vCPU-minutes."]}}